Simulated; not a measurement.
{"formula": "KCaCrCl6", "space_group": "P-31c", "property": "refractive index and optical absorption", "method": {"name": "r²SCAN+U+rVV10 by independent particles, moved to HSE06's gap, without excitons, local fields, phonons or spin–orbit coupling", "program": "dft", "known_error": "We have no test on magnets, and in our tests on 54 other crystals with direct gaps over 1.2 eV, it missed the refractive index measured below the gap by 3% on average."}, "notes": ["In a magnet one shift for all transitions is crude, and those within an ion's own shell, which colour many such crystals, are missing.", "The onsets share the error of HSE06's gap. In our tests on 44 magnetic insulators of 3d metals, HSE06 missed the measured gap, mostly an edge of absorption, by 0.7 eV on average, and was usually too wide.", "Coordinates of k are in the reciprocal axes of the conventional cell.", "The remaining notes are on the crystal's structure and ground state.", "In our tests on five chlorides and bromides, the gap in r²SCAN with a U was up to 1.5 eV too narrow.", "r²SCAN+U+rVV10 can choose the wrong magnetic order, or give one to a crystal that really has none."], "caution": "The crystal's structure or ground state is in some doubt; see the notes after the results.", "values": {"refractive_index_at_long_wavelengths": 1.7, "electronic_permittivity": 2.9, "refractive_index_at_589_nm": 1.73, "refractive_index_at_589_nm_by_polarisation": {"across c": 1.74, "along c": 1.72}, "birefringence_at_long_wavelengths": 0.018, "birefringence_at_589_nm": 0.02, "abbe_number": 30, "onset_of_direct_absorption_at_1_per_μm_eV": 4.34, "onset_above_band_gap_eV": 0.04, "onset_of_direct_absorption_at_10_per_μm_eV": 5.06, "direct_absorption_at_589_nm_per_μm": 0, "efficiency_of_an_ideal_solar_cell_0.5_μm_thick_by_direct_absorption_percent": 0.0}, "structure": {"cell": {"a": 6.688, "c": 12.854}, "sites": [["K", "2b", 0, 0, 0], ["Ca", "2c", "1/3", "2/3", 0.25], ["Cr", "2d", "2/3", "1/3", 0.25], ["Cl", "12i", 0.0398, 0.3871, 0.642]], "relaxed_in": "r²SCAN+U+rVV10 (U = 1 eV on Cr)", "starting_structure": "a calculated one from the Alexandria database"}, "ground_state": {"method": "r²SCAN+U+rVV10", "program": "dft", "energy_above_hull_meV_per_atom": 28, "magnetic_order": "ferromagnetic", "kind_of_order_is_decided_in_this_method": false}, "notes_on_the_results": {"notes": ["Every transition is moved up by 1.26 eV, which makes the least direct gap 4.31 eV, as in HSE06. That is also its band gap, to within 0.02 eV.", "The transition across r²SCAN+U+rVV10's least direct gap, at a point near k = (0.59, −0.27, 0.44), is weak: its Kane energy 2|p|²/m is 0.01 eV, as a mean over polarisations (0.01 across c and 0.03 along c). Several states lie at each end, and the Kane energy is summed over those at one end. The first transition at that point whose mean Kane energy is 1 eV or more lies 2.16 eV higher.", "The polarisations' onsets lie close together: their spread, from where one reaches 1 per μm to where all do, is 0.02 eV.", "Up to 11 eV, the mean ε₂, smoothed by 0.1 eV, has peaks of 2.0 at 5.2 eV, 5.6 at 6.6 eV, 2.4 at 8.3 eV and 3.2 at 10.3 eV.", "The remaining notes are on the crystal's structure and ground state.", "The magnetic order is undecided, since the lowest states are too close to rank with confidence."]}, "run_times": {"this_property": ["HSE06 single point with band energies (18 atoms, 12 k-points, bands at 3 k-points, spin-polarised): 64 s on 16 vCPUs (Intel Xeon).", "r²SCAN+U+rVV10 single point with independent-particle optics (18 atoms, 108 k-points, 187 bands, k·p interpolation between the k-points, spin-polarised): 41 s on 16 vCPUs (Intel Xeon).", "r²SCAN+U+rVV10 single point with independent-particle optics (18 atoms, 108 k-points, 1 k-point for the optics, 58 empty bands, spin-polarised): 52 s on 16 vCPUs (Intel Xeon).", "Together these used 42 vCPU-minutes."]}}